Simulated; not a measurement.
{"formula": "ZnGa2O4", "space_group": "Fd-3m", "property": "relaxed structure and ground state", "method": {"name": "vdW-DF-cx", "program": "VASP 6.6.1", "in_general": "The crystal is relaxed with density functional theory in VASP, a plane-wave PAW code, using vdW-DF-cx, a nonlocal van der Waals functional, with spin. DFT starts from a learned potential's guess (PET-MAD or PET-OMat) where that lies near the starting structure, and from the starting structure too where the guess goes far. A few collinear magnetic orders are tried wherever a moment survives, and the relaxation keeps the starting symmetry unless such an order lowers it. All this is at 0 K, for perfectly ordered crystals, without zero-point energy, spin–orbit coupling or a Hubbard U. VASP gives the energies, forces and stresses, and our own optimiser moves the atoms and the cell, with the stress corrected for the finite cutoff."}, "structure": {"origin_choice": 2, "cell": {"a": 8.366}, "sites": [["Zn", "8a", 0.125, 0.125, 0.125], ["Ga", "16d", 0.5, 0.5, 0.5], ["O", "32e", 0.2613, 0.2613, 0.2613]], "relaxed_in": "vdW-DF-cx", "starting_structure": "a calculated one from the Materials Project", "before_relaxation": {"space_group": "Fd-3m", "origin_choice": 2, "cell": {"a": 8.342}, "sites": [["Zn", "8a", 0.125, 0.125, 0.125], ["Ga", "16d", 0.5, 0.5, 0.5], ["O", "32e", 0.2615, 0.2615, 0.2615]]}}, "values": {"volume_Å3_per_atom": 10.46, "density_g_per_cm3": 6.1, "formation_energy_eV_per_atom": -1.883, "band_gap_eV": 2.51, "least_direct_gap_eV": 2.7, "magnetic_order": "none"}, "notes_on_the_results": {"notes": ["Relaxed ZnGa₂O₄: space group Fd-3m, 14 atoms in the primitive cell, 10.46 Å³ per atom, 6.10 g/cm³", "Neighbours: Zn has 4 O at 1.97 Å [ZnO₄ tetrahedron]. Ga has 6 O at 2.00 Å [GaO₆ octahedron, angles 84 to 96°]. O has 1 Zn at 1.97 Å and 3 Ga at 2.00 Å. The shortest Ga–Ga distance is 2.96 Å, Zn–Ga 3.47 Å and Zn–Zn 3.62 Å.", "Formation energy: −1.883 eV per atom, from hcp Zn (space group P6_3/mmc), α-Ga (space group Cmce) and O₂ molecules.", "Magnetism: no moments survive from a start with parallel spins.", "Band gap (vdW-DF-cx): 2.51 eV, indirect, from a point near k = (0.56, 0.56, 0) to Γ. The least direct gap is 2.70 eV, at Γ. Here k is in the reciprocal axes of the conventional cell."]}, "run_times": {"this_calculation": ["VASP, vdW-DF-cx single point, 2 runs (14 atoms): 28 s (3×3×3 k-mesh, spin-polarised, light settings) and 54 s (5×5×5 k-mesh) on 16 vCPUs (AMD EPYC).", "The learned potential PET-OMat, finite-difference Hessian to precondition DFT's relaxation (14 atoms): 9 s on 4 vCPUs (AMD EPYC).", "VASP, vdW-DF-cx relaxation (14 atoms, 3×3×3 k-mesh, 3 steps): 59 s on 16 vCPUs (Intel Xeon).", "VASP, vdW-DF-cx single point with band energies (14 atoms, 4×4×4 k-mesh, bands at 42 k-points): 1.8 min on 16 vCPUs (AMD EPYC).", "Together these used 66 vCPU-minutes."]}}